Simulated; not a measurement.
{"formula": "MgZrAgZn", "space_group": "F-43m", "property": "plasma frequency and Fermi velocity", "method": {"name": "r²SCAN", "program": "The DFT code and BoltzTraP2 26.3.1", "known_error": "In our tests on 28 metals, its plasma frequencies missed the measured ones by 13% in the median and were mostly too high, most of all in the magnets Fe and FeSn, at 1.7 and 2.6 times the measured."}, "notes": ["BoltzTraP2 interpolated the bands from 104 irreducible k-points. The sums over the Fermi surface are at 300 K, without spin–orbit coupling. The plasma frequency is Drude's, unscreened. All electrons are taken to have one mean free path λ, which isn't calculated. Correlations that make electrons heavier are left out."], "values": {"plasma_frequency_eV": 4.9, "rms_fermi_velocity_1e5_m_per_s": 6.46, "resistivity_times_mean_free_path_1e-16_ohm_m2": 13.4}, "structure": {"cell": {"a": 6.633}, "sites": [["Mg", "4a", 0, 0, 0], ["Zr", "4b", 0.5, 0.5, 0.5], ["Ag", "4c", 0.25, 0.25, 0.25], ["Zn", "4d", 0.75, 0.75, 0.75]], "relaxed_in": "r²SCAN", "starting_structure": "a calculated one from the Alexandria database"}, "ground_state": {"method": "r²SCAN", "program": "dft", "energy_above_hull_meV_per_atom": 77, "magnetic_order": "none"}, "notes_on_the_results": {"notes": ["On their own k-mesh, these sums have 0.40 states per eV and atom at the Fermi level."]}, "run_times": {"this_property": ["r²SCAN single point with band energies, 3 runs (4 atoms, 9×9×9 k-mesh): from 5 s (bands at 45 k-points) to 10 s (bands at 320 k-points) on 4 vCPUs (AMD EPYC), summing to 20 s.", "BoltzTraP2, band interpolation and Boltzmann transport, 2 runs (4 atoms): 8 s (2 bands, 45 irreducible k-points) and 8 s (3 bands, 104 irreducible k-points) on 4 vCPUs (Intel Xeon).", "Together these used 2.4 vCPU-minutes."]}}